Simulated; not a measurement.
{"formula": "KPb2Cl5", "space_group": "P2_1/c", "property": "Bader charges", "method": {"name": "r²SCAN+rVV10, with Bader's analysis of the density", "program": "our DFT code", "known_error": "In our tests on over 100 crystals, our DFT code's and VASP's mean charges of an element differed by 0.01 e in the median, and by about 0.3 e at most, in perchlorates, where our DFT code's match a calculation with all the electrons."}, "notes": ["A Bader charge is not an oxidation state: in a salt it's usually smaller, and in an alloy it also counts how the atoms share the space.", "Our own script averages the atoms' charges, and gives any maximum of the density on a bond between two like atoms of a non-metal or metalloid to those atoms.", "The values leave out spin–orbit coupling.", "The remaining notes are on the crystal's structure and ground state.", "Without spin–orbit coupling, the gap in r²SCAN+rVV10 of a halide of Tl or Pb is typically about 10% too narrow.", "With spin–orbit coupling a gap in r²SCAN+rVV10 is usually too narrow, so it needn't be nearer the real one than the gap without."], "caution": "The crystal's structure or ground state is in some doubt; see the notes after the results.", "structure": {"cell": {"a": 8.81, "b": 7.871, "c": 12.41, "beta": 89.99}, "sites": [["K", "4e", 0.0088, 0.0514, 0.3302], ["Pb", "4e", 0.2449, 0.5689, 0.4931], ["Pb", "4e", 0.5066, 0.0122, 0.3248], ["Cl", "4e", 0.0423, 0.1787, 0.0843], ["Cl", "4e", 0.2637, 0.689, 0.7223], ["Cl", "4e", 0.2701, 0.1559, 0.8113], ["Cl", "4e", 0.2747, 0.5386, 0.9988], ["Cl", "4e", 0.4571, 0.167, 0.0978]], "relaxed_in": "r²SCAN+rVV10", "starting_structure": "a measured one from the Crystallography Open Database"}, "values": {"mean_charges_e": {"K": 0.87, "Pb": 1.35, "Cl": -0.71}, "mean_basin_volumes_Å3": {"K": 20.9, "Pb": 23.0, "Cl": 29.7}}, "ground_state": {"method": "r²SCAN+rVV10", "program": "our DFT code", "energy_above_hull_meV_per_atom": 0, "magnetic_order": "none"}, "notes_on_the_results": {"notes": ["The remaining notes are on the crystal's structure and ground state.", "The crystal's relaxation moved far from the starting structure.", "The ground state's band edges weren't searched for again with spin–orbit coupling, so its gap with that may be too wide."]}, "run_times": {"this_property": ["Our DFT code, r²SCAN+rVV10 single point with Bader charges (32 atoms, 48 k-points): 29 s on 16 vCPUs (AMD EPYC)."]}}